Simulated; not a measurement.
{"formula": "Gd6FeBi2", "space_group": "P-62m", "property": "relaxed structure and formation energy", "method": {"name": "r²SCAN+rVV10", "program": "our DFT code", "known_error": "On compounds with a large volume per atom in our tests, it missed measured formation enthalpies by 0.06 eV per atom and volumes by 1.7% on average. Its competing phases and elements may have used one too. Put on one zero, their energies agreed within 0.13 meV per atom in nine of ten, but about one magnetic run in fifty ended in another state."}, "notes": ["A learned potential took the relaxation's first steps, and DFT finished it. No distortion of lower symmetry was looked for, except any that an order of spins or orbitals brings, so the crystal may be unstable against one.", "The values with spin–orbit coupling rest on a further run, with no atom moved and the spins started along c. All the others leave it out. In our tests on six compounds, our DFT code and VASP differed by 0.01 eV per atom on average in the coupling's effect on the formation energy.", "The hull is built from a list of measured and predicted phases of these elements, in the same method. Most of those were relaxed by a learned potential and then loosely by DFT, which in a few left the potential's cell as it was.", "In our tests the cohesive energies of 22 transition metals missed by 0.4 eV per atom on average, and a compound carries its elements' errors in proportion.", "Without spin–orbit coupling, which lowers free atoms of Tl, Pb, Bi and Po, the cohesive energy is too high.", "The states at the Fermi level are averaged over about 0.1 eV.", "A label such as Gd1 counts that element's sites, in the structure's order.", "Our list of phases has no other structure of this formula, so none was compared.", "r²SCAN puts the magnetic metals Cr, Fe and Co too low in energy beside many of their compounds, so one that has been made can seem unstable, most of all where that element is among its competing phases. In our tests, the formation energies of CoSb, Co₂P, Zr₂Co, HfCo₂, FeGe, FeSi and Cr₃Si lay about 0.1 to 0.2 eV per atom above measured ones, but those of Pt's alloys with Cr or Fe (CrPt₃, FePt, FePt₃ and Fe₃Pt) lay about as far below.", "r²SCAN+rVV10 can give a metal moments that are too large, or that the real one lacks, and can choose the wrong order."], "values": {"formation_energy_eV_per_atom": -0.566, "energy_above_hull_meV_per_atom": 0, "cohesive_energy_eV_per_atom": 4.54, "band_gap_eV": 0.0, "states_at_fermi_level_per_eV_per_atom": 0.63, "unenhanced_sommerfeld_coefficient_mJ_per_K2_per_mol_of_atoms": 1.49, "density_g_per_cm3": 9.15, "volume_Å3_per_atom": 28.56, "magnetic_order": "ferrimagnetic", "kind_of_order_is_decided_in_this_method": true, "net_moment_μB_per_formula_unit": 46.1, "formation_energy_with_spin_orbit_eV_per_atom": -0.556, "band_gap_with_spin_orbit_eV": 0.0, "states_at_fermi_level_with_spin_orbit_per_eV_per_atom": 0.65, "dimensions_of_bonding": 3, "is_polar": false, "nearest_neighbours_Å": {"Gd–Fe": 2.89, "Gd–Bi": 3.28}, "neighbours": {"Gd1": "4 Bi at 3.30 Å, 1 Fe at 3.44 Å and 6 Gd (2 at 3.64 and 4 at 3.67 Å)", "Gd2": "2 Fe at 2.89 Å (94° apart), 2 Bi at 3.28 Å and 8 Gd (2 at 3.41, 2 at 3.64 and 4 at 3.67 Å)", "Fe": "9 Gd (6 at 2.89 and 3 at 3.44 Å)", "Bi": "9 Gd (3 at 3.28 and 6 at 3.30 Å)"}, "lowest_mixture_of_other_formulas": [{"formula": "Gd2Bi", "space_group": "I4/mmm", "share_of_atoms": 0.667, "formation_energy_eV_per_atom": -0.832, "structure_is_by_analogy": true}, {"formula": "Gd", "share_of_atoms": 0.222}, {"formula": "Fe", "share_of_atoms": 0.111}], "energy_above_that_mixture_meV_per_atom": -12}, "measured": ["Measured at 270 K: a = 8.359 Å and c = 4.231 Å (Zhang et al., Chemistry of Materials, 2020; COD 4003492). The relaxed volume is 0.4% larger. In the measured cell, the relaxed fractional coordinates put every atom within 0.09 Å of its measured place.", "The measured Curie temperature is about 350 K (quoted by Cui et al., arXiv:2002.06402, 2020).", "Measured: volume 28.26 Å³/atom (135 K, diffraction).", "Measured: volume 28.42 Å³/atom (230 K, diffraction)."], "structure": {"cell": {"a": 8.365, "c": 4.242}, "sites": [["Gd", "3f", 0.4112, 0, 0], ["Gd", "3g", 0.7647, 0, 0.5], ["Fe", "1a", 0, 0, 0], ["Bi", "2d", "1/3", "2/3", 0.5]], "relaxed_in": "r²SCAN+rVV10", "before_relaxation": {"source": "a measured one from the Crystallography Open Database", "space_group": "P-62m", "cell": {"a": 8.359, "c": 4.231}, "sites": [["Gd", "3f", 0.4014, 0, 0], ["Gd", "3g", 0.7628, 0, 0.5], ["Fe", "1a", 0, 0, 0], ["Bi", "2d", "1/3", "2/3", 0.5]]}}, "notes_on_the_results": {"notes": ["The formation energy is relative to ferromagnetic hcp Gd, ferromagnetic bcc Fe and rhombohedral Bi.", "The relaxed crystal is itself among the listed phases, and the Materials Project or the COD lists a sample in its space group."]}, "run_times": {"relaxation_and_ground_state": ["Our DFT code, r²SCAN+rVV10 single point, 13 runs (9 atoms, spin-polarised): from 36 s (54 k-points) to 97 s (250 k-points, light settings) on 4 vCPUs (AMD EPYC), summing to 12 min.", "Our DFT code, r²SCAN+rVV10 single point, 28 runs (spin-polarised): from 18 s (9 atoms, 360 k-points, light settings) to 1.7 min (18 atoms, 180 k-points, light settings) on 16 vCPUs (AMD EPYC), summing to 17 min.", "Our DFT code, r²SCAN+rVV10 relaxation, 5 runs (spin-polarised): from 32 s (9 atoms, 225 k-points, 6 steps) to 2.9 min (18 atoms, 5×5×5 k-mesh, 6 steps) on 16 vCPUs (AMD EPYC), summing to 6.6 min.", "Our DFT code, r²SCAN+rVV10 single point, 3 runs (9 atoms, spin-polarised, light settings): from 2.3 min (250 k-points) to 2.4 min (225 k-points) on 4 vCPUs (AMD EPYC), summing to 7.1 min.", "Our DFT code, r²SCAN+rVV10 single point (9 atoms, 250 k-points, spin-polarised, light settings): 57 s on 16 vCPUs (AMD EPYC).", "Our DFT code, r²SCAN+rVV10 single point with band energies (9 atoms, 432 k-points, bands at 98 k-points, spin-polarised): 48 s on 16 vCPUs (AMD EPYC).", "Our DFT code, r²SCAN+rVV10 single point with density of states (9 atoms, 112 k-points, 896-point k-mesh for the density of states, spin-polarised): 25 s on 16 vCPUs (AMD EPYC).", "Our DFT code, r²SCAN+rVV10+SOC single point with density of states (9 atoms, 112 k-points, 896-point k-mesh for the density of states): 5.9 min on 16 vCPUs (AMD EPYC).", "Together these used 9.8 vCPU-hours."]}}